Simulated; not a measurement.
{"formula": "MnGaNbO6", "space_group": "P4_2nm", "property": "lattice thermal conductivity", "of": {"temperature_K": 600}, "method": {"name": "the phonons' Boltzmann equation with three-phonon, four-phonon and isotope scattering but none by spins, and wave-like tunnelling between branches, on forces from r²SCAN+U", "program": "The DFT code, phono3py 4.13 and FourPhonon 1.3, with our own scripts for the force constants", "known_error": "In our test of r²SCAN near 300 K on 7 crystals with such strongly damped phonons, it was typically a factor of 1.4 from the measured value, and mostly too low. None of those was a metal or a magnet, or held hydrogen."}, "notes": ["The crystal is taken as perfectly ordered, and any mixing of its elements on one kind of site, as in a solid solution, would usually lower the conductivity, and greatly if their masses differ widely.", "The conductivity is a mean over directions, for the perfect lattice as it is at 0 K, whether or not that survives to this temperature.", "The force constants were fitted to the forces in 40 randomly displaced supercells, with Born charges found by perturbation theory with PBEsol+U, on the crystal as relaxed in that, with a U of 3.9 eV on Mn.", "The forces are those of the antiferromagnetic state that was calculated, at 0 K. Heat that the spins carry is left out, and so is their scattering of phonons. That scattering would lower the lattice's part, above all where the spins are disordered. In our test at 300 K, MnF₂, MnO and MnTe, and NiO and Fe₂O₃ with a U, came out at 0.7 to 1.4 times their measured conductivities, but Cr₂O₃ at 3.4 times.", "The strongest bonds set the cubic forces' share, which says little of a loosely held atom.", "The carriers' medians are weighted by the heat that each mode carries, and that of the free path needn't be the product of the other two. These medians follow whichever modes still carry the heat, so more scattering can raise them.", "Branches are counted from the lowest at each wavevector.", "The phonons' mesh has 405 wavevectors, and a listed mode's share of the heat is that of all its equivalent wavevectors together. The modes nearest Γ also stand for the longer waves that the mesh misses, so their shares, and those of the lowest frequencies, depend on the mesh.", "Tunnelling between branches is in the conductivity, and is left out of the shares of the heat and of the medians.", "The heat capacity and the diffusivity too are the vibrations' alone.", "Wavevectors q are in the reciprocal axes of the conventional cell.", "The remaining notes are on the crystal's structure and ground state.", "In our tests on oxides, the gap in r²SCAN with a U missed measured ones by 0.5 eV on average, and was about as often too wide as too narrow.", "r²SCAN+U can choose the wrong magnetic order, or give one to a crystal that really has none."], "caution": "Some of these results are doubtful; see the notes after them.", "structure": {"cell": {"a": 4.569, "c": 8.895}, "sites": [["Mn", "2a", 0, 0, 0], ["Ga", "2a", 0, 0, 0.3318], ["Nb", "2a", 0, 0, 0.665], ["O", "4c", 0.1907, 0.1907, 0.1615], ["O", "4c", 0.1932, 0.1932, 0.8375], ["O", "4c", 0.2046, 0.2046, 0.5011]], "relaxed_in": "r²SCAN+U (U = 1.7 eV on Mn)", "starting_structure": "a calculated one from the Alexandria database"}, "values": {"conductivity_W_per_m_K": 4.4, "conductivity_by_axis_W_per_m_K": {"a": 4.3, "b": 4.3, "c": 4.6}, "isotopically_pure_conductivity_W_per_m_K": 4.5, "conductivity_in_100_nm_grains_W_per_m_K": 3.7, "conductivity_by_axis_within_one_100_nm_grain_W_per_m_K": {"a": 3.7, "b": 3.7, "c": 3.8}, "frequency_below_which_heat_is_carried_in_100_nm_grains_cm-1": {"50%": 107, "90%": 287}, "percent_of_heat_by_the_lowest_three_branches_in_100_nm_grains": 51, "lattice_thermal_diffusivity_mm2_per_s": 1.2, "isochoric_heat_capacity_MJ_per_m3_K": 3.68, "heat_carriers": {"median_free_path_nm": 12, "median_speed_km_per_s": 4.0, "median_lifetime_ps": 2.3, "percent_of_heat_capacity_that_carries_half_the_heat": 0.64}, "frequency_below_which_heat_is_carried_cm-1": {"50%": 91, "90%": 259}, "percent_of_heat_by_frequency_cm-1": {"0 to 50": 22, "50 to 100": 34, "100 to 150": 18, "150 to 200": 9, "200 to 250": 6, "250 to 300": 4, "300 to 350": 3, "over 350": 4}, "percent_of_heat_by_branch": {"1": 28, "2": 16, "3": 15, "4": 4, "5": 11, "6": 3, "7 to 54": 24}, "modes_that_carry_the_most_heat": [{"branch": 3, "at": "q = (0, 0, 1/5)", "equivalent_wavevectors": 2, "frequency_cm-1": 68, "speed_km_per_s": 8.9, "lifetime_ps": 12, "percent_of_heat": 5.0}, {"branch": 1, "at": "q = (1/9, 0, 0)", "equivalent_wavevectors": 4, "frequency_cm-1": 37, "speed_km_per_s": 4.4, "lifetime_ps": 20, "percent_of_heat": 4.6}, {"branch": 3, "at": "q = (1/9, 0, 0)", "equivalent_wavevectors": 4, "frequency_cm-1": 59, "speed_km_per_s": 7.1, "lifetime_ps": 7.4, "percent_of_heat": 4.5}, {"branch": 1, "at": "q = (1/9, 1/9, 0)", "equivalent_wavevectors": 4, "frequency_cm-1": 35, "speed_km_per_s": 3.0, "lifetime_ps": 44, "percent_of_heat": 4.1}, {"branch": 1, "at": "q = (1/9, 0, 1/5)", "equivalent_wavevectors": 8, "frequency_cm-1": 47, "speed_km_per_s": 4.1, "lifetime_ps": 12, "percent_of_heat": 4.0}, {"branch": 5, "at": "q = (1/9, 0, 1/5)", "equivalent_wavevectors": 8, "frequency_cm-1": 91, "speed_km_per_s": 7.4, "lifetime_ps": 2.9, "percent_of_heat": 3.1}, {"branch": 1, "at": "q = (1/9, 1/9, 1/5)", "equivalent_wavevectors": 8, "frequency_cm-1": 48, "speed_km_per_s": 3.4, "lifetime_ps": 12, "percent_of_heat": 2.6}, {"branch": 2, "at": "q = (1/9, 0, 1/5)", "equivalent_wavevectors": 8, "frequency_cm-1": 58, "speed_km_per_s": 5.0, "lifetime_ps": 4.8, "percent_of_heat": 2.4}], "heat_capacity_weighted_anharmonic_linewidth_percent_of_frequency": 5.2, "cubic_forces_at_classical_thermal_displacements_percent_of_harmonic": 19, "four_phonon_percent_of_heat_carrying_phonons_scattering": 11, "tunnelling_percent_of_conductivity": 22}, "ground_state": {"method": "r²SCAN+U", "program": "dft", "energy_above_hull_meV_per_atom": 33, "magnetic_order": "antiferromagnetic"}, "notes_on_the_results": {"notes": ["The conductivity would be 10% higher without four-phonon scattering, and 1% higher in the relaxation-time approximation.", "Our own correction for the longest sound waves, which phono3py's mesh samples poorly, gives 12% of the conductivity.", "The grains' walls are taken to scatter every phonon. The conductivity in grains includes 1.00 W/(m K) of tunnelling, which was calculated again with the walls' scattering added to the modes' widths. The values by axis within one grain include tunnelling.", "Tunnelling isn't calculated again for the mean values without four-phonon scattering and with one isotope of each element, but is held at 1.00 W/(m K).", "By the fitted force constants, the lowest optical mode at Γ is 78 cm⁻¹, moving the atoms mostly perpendicular to c, with 64% of its kinetic energy on Nb and 24% on Ga; and the lowest mode of the waves that double the cell, at Z, is 67 cm⁻¹, moving the atoms mostly perpendicular to c, with 53% of its kinetic energy on Nb, 21% on Ga, 14% on O and 12% on Mn. A mode can be low because its atoms are heavy, so these shares needn't show which atom is held most loosely.", "At 600 K its phonons are strongly damped. Heat then also shifts their frequencies, which is left out, and can change the value by a third or more.", "A separate calculation of its harmonic spectrum, by frozen waves, found no imaginary mode at its own wavevectors."]}, "run_times": {"this_property": ["Drawing of randomly displaced supercells: 3 s on 4 vCPUs (AMD EPYC).", "r²SCAN+U single point, 44 runs (spin-polarised): from 26 s (108 atoms, 6 k-points) to 8.2 min (180 atoms, 12 k-points) on 16 vCPUs, summing to 1.7 h.", "PBEsol+U single point (36 atoms, 32 k-points, spin-polarised): 26 s on 4 vCPUs (Intel Xeon).", "PBEsol+U single point, 2 runs (36 atoms, spin-polarised): 12 s (147 k-points) and 24 s (128 k-points) on 16 vCPUs.", "PBEsol+U relaxation (36 atoms, 75 k-points, spin-polarised, 5 steps): 35 s on 16 vCPUs (Intel Xeon).", "PBEsol+U single point with band energies, 2 runs (36 atoms, 147 k-points, spin-polarised): 21 s (bands at 3 k-points) and 58 s (bands at 38 k-points) on 16 vCPUs (Intel Xeon).", "PBEsol+U DFPT permittivity and Born charges with their ground state (36 atoms, 75 k-points, further k-points of its own for the field's response, spin-polarised): 3.3 min on 16 vCPUs (Intel Xeon).", "phono3py and FourPhonon, phonon Boltzmann transport with three-phonon scattering and randomly sampled four-phonon processes, after a fit of force constants to given forces (18 atoms, 405 three-phonon q-points): 3.0 min on 16 vCPUs (AMD EPYC).", "Together these used 29 vCPU-hours."]}}